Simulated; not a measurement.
{"formula": "C22H14", "space_group": "P2_1", "property": "point defect", "of": {"defect": "Si on C's site", "site": ["C", "2a", 0.4451, 0.6184, 0.8509]}, "method": {"name": "HSE06 supercell at one k-point, with the atoms held where r²SCAN+rVV10 left them after a search in PBEsol, and corrected for its size", "program": "VASP 6.6.1, with our DFT code for the band gap and the permittivities, and pydefect 0.10.1 for the correction"}, "notes": ["An electron that might trap itself beside it wasn't sought. Only the nearest neighbours are listed, so longer bonds may be left out.", "The remaining notes are on the crystal's structure and ground state.", "In a crystal of molecules, the gap in r²SCAN+rVV10 was typically 35 to 45% narrower than by G₀W₀ in our tests."], "caution": "Some of these results are doubtful; see the notes after them.", "values": {"host_band_gap_eV": 2.96, "stable_charges": [0], "transition_levels": []}, "structure": {"cell": {"a": 8.33, "b": 5.948, "c": 13.329, "beta": 89.36}, "sites": [["C", "2a", -0.0002, 0.0104, 0.1569], ["C", "2a", 0.0381, 1.0091, 0.2573], ["C", "2a", 0.0534, 0.8377, 0.0931], ["C", "2a", 0.1269, 1, 0.4712], ["C", "2a", 0.1291, 0.8336, 0.2991], ["C", "2a", 0.1419, 0.6631, 0.1317], ["C", "2a", 0.1702, 0.9957, 0.5698], ["C", "2a", 0.1718, 0.8265, 0.4039], ["C", "2a", 0.1796, 0.656, 0.2345], ["C", "2a", 0.2604, 0.6423, 0.4414], ["C", "2a", 0.2614, 0.817, 0.6099], ["C", "2a", 0.2682, 0.4741, 0.275], ["C", "2a", 0.2682, 0.9846, 0.783], ["C", "2a", 0.3064, 0.467, 0.374], ["C", "2a", 0.3051, 0.6372, 0.5454], ["C", "2a", 0.3082, 0.8129, 0.7141], ["C", "2a", 0.3156, 0.9729, 0.8818], ["C", "2a", 0.3959, 0.4555, 0.585], ["C", "2a", 0.3982, 0.6267, 0.7498], ["C", "2a", 0.4047, 0.7885, 0.9163], ["C", "2a", 0.4408, 0.4507, 0.6827], ["C", "2a", 0.4451, 0.6184, 0.8509], ["H", "2a", -0.0033, 0.1464, 0.3039], ["H", "2a", 0.025, 0.8423, 0.014], ["H", "2a", 0.0728, 0.6465, 0.8721], ["H", "2a", 0.0577, 0.1419, 0.4449], ["H", "2a", 0.1334, 0.1338, 0.6176], ["H", "2a", 0.1845, 0.5275, 0.0838], ["H", "2a", 0.199, 0.129, 0.7595], ["H", "2a", 0.2818, 0.1067, 0.9332], ["H", "2a", 0.3059, 0.3397, 0.2252], ["H", "2a", 0.3739, 0.3242, 0.4008], ["H", "2a", 0.4307, 0.3171, 0.5371], ["H", "2a", 0.4403, 0.7789, 0.9942], ["H", "2a", 0.4847, 0.975, 0.1249], ["H", "2a", 0.4904, 0.8101, 0.2889]], "relaxed_in": "r²SCAN+rVV10", "starting_structure": "a measured one from the Crystallography Open Database"}, "ground_state": {"method": "r²SCAN+rVV10", "program": "our DFT code", "energy_above_hull_meV_per_atom": 135, "magnetic_order": "none"}, "notes_on_the_results": {"notes": ["Charges from +2 to −2 were calculated, in a supercell of 144 atoms whose images lie 10.2 Å apart. There, at one mean-value k-point, away from Γ, VASP relaxed 17 defect structures with PBEsol, and then, with r²SCAN+rVV10, the best at each charge that the defect held. A relaxation stops, often at its first step in the second functional, once it is predicted to gain under 4 meV more in the first or 8 meV in the second, and that gain is counted. One that runs out of steps may have up to 50 meV left. The size correction (after Kumagai and Oba) uses a static permittivity of 2.8 to 4.9 by axis. Of three sites it is on the one that is lowest at a charge of 0, by 0.07 and 0.15 eV in PBEsol. Its other charges were started only there, and on another site its levels may differ. Of the 22 sites that C has, only three were calculated.", "VASP then ran HSE06 on two of the defect's structures and on the perfect cell, with the atoms held. Those are the states that were stable in r²SCAN or might become so, and the hybrid hasn't tested any other charge. The valence-band top is the perfect cell's highest level, moved by r²SCAN's step from its k-point to the true top, and the gap of 3.0 eV is HSE06's by our DFT code.", "The defect is neutral at every Fermi level, with no level found in the gap. No positive state was found to be stable in the gap. No negative state was found to be stable in the gap (though the crossing (0/−1) lies only 0.13 eV inside the conduction band).", "Counting from the valence-band top, the study from r²SCAN+rVV10's energies, in the same gap, has (0/−1) at 2.88 eV.", "At a charge of 0, it has 1 H at 1.47 Å and 2 C at 1.74 to 1.78 Å, where C had 1 H at 1.09 Å and 2 C at 1.38 to 1.41 Å, and lies 0.3 Å off the site, and one H atom has moved 0.7 Å away from the defect's site.", "HSE06 often makes so wide a gap too narrow, by a few tenths of an eV or, in the widest, by over 2 eV, so levels may lie further from one edge or both than is given, and one just inside the true gap may be missed."], "on_the_method": {"known_error": "This sort of defect wasn't checked systematically, but donors' levels deeper than 0.1 eV were 0.3 eV from measured ones on average, and anion vacancies' 0.5 eV."}}, "run_times": {"this_property": ["Our DFT code, r²SCAN single point, 2 runs (72 atoms): 16 s (18 k-points) and 21 s (60 k-points) on 16 vCPUs.", "Our DFT code, r²SCAN single point with band energies, 4 runs (72 atoms): from 16 s (32 k-points, bands at 4 k-points) to 39 s (18 k-points, bands at 23 k-points) on 16 vCPUs, summing to 1.8 min.", "Our DFT code, HSE06 single point with band energies (72 atoms, 18 k-points, bands at 1 k-point): 5.2 min on 32 vCPUs (Intel Xeon).", "Our DFT code, r²SCAN DFPT Γ-point phonons, permittivity and Born charges with their ground state (72 atoms, 24 k-points, further k-points of its own for the field's response): 4.0 min on 16 vCPUs (AMD EPYC).", "pydefect, finite-size charge corrections, 15 runs: 2 to 4 s each on 4 vCPUs (AMD EPYC), summing to 42 s.", "Its runs, timed or not, include those on the perfect crystal, and the semilocal search for the defect's structures."]}}